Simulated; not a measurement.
{"formula": "C11H15N3OS", "space_group": "P-1", "property": "electric field gradients and quadrupole couplings", "method": {"name": "r²SCAN+rVV10", "program": "dft", "known_error": "In our tests on 74 crystals, 83 quadrupole couplings of various elements lay typically 10% from the measured ones, and within 25% four times in five, though small ones can be far off."}, "notes": ["The gradients are for atoms at rest. Vzz is the tensor's principal value of largest size. A coupling is the size of eQVzz/h, for the isotope's tabulated quadrupole moment Q (Stone, IAEA, INDC(NDS)-0833, 2021). A site's number counts its element's sites in the structure's order.", "Our tests had no ²H, and no ¹⁴N in a molecule. Where water or a CH₃, NH₃ or NH₄ group turns, a measured coupling is an average, and can be far smaller.", "The remaining notes are on the crystal's structure and ground state.", "In a crystal of molecules, the gap in r²SCAN+rVV10 was typically 35 to 45% narrower than by G₀W₀ in our tests."], "caution": "Some of these results are doubtful; see the notes after them.", "values": {"sites": {"C1": {"Vzz_1e21_V_per_m2": 3.23, "asymmetry": 0.12}, "C2": {"Vzz_1e21_V_per_m2": 0.8, "asymmetry": 0.32}, "C3": {"Vzz_1e21_V_per_m2": 1.02, "asymmetry": 0.51}, "C4": {"Vzz_1e21_V_per_m2": 2.18, "asymmetry": 0.88}, "C5": {"Vzz_1e21_V_per_m2": -3.39, "asymmetry": 0.02}, "C6": {"Vzz_1e21_V_per_m2": 0.78, "asymmetry": 0.41}, "C7": {"Vzz_1e21_V_per_m2": 0.98, "asymmetry": 0.47}, "C8": {"Vzz_1e21_V_per_m2": 4.08, "asymmetry": 0.57}, "C9": {"Vzz_1e21_V_per_m2": 1.33, "asymmetry": 0.36}, "C10": {"Vzz_1e21_V_per_m2": 0.9, "asymmetry": 0.99}, "C11": {"Vzz_1e21_V_per_m2": 2.88, "asymmetry": 0.89}, "H1": {"Vzz_1e21_V_per_m2": 2.8, "asymmetry": 0.03, "isotope": "2H", "quadrupole_coupling_size_MHz": 0.194, "highest_NQR_line_MHz": 0.147}, "H2": {"Vzz_1e21_V_per_m2": 2.75, "asymmetry": 0.03, "isotope": "2H", "quadrupole_coupling_size_MHz": 0.19, "highest_NQR_line_MHz": 0.144}, "H3": {"Vzz_1e21_V_per_m2": 2.74, "asymmetry": 0.06, "isotope": "2H", "quadrupole_coupling_size_MHz": 0.189, "highest_NQR_line_MHz": 0.145}, "H4": {"Vzz_1e21_V_per_m2": 2.69, "asymmetry": 0.02, "isotope": "2H", "quadrupole_coupling_size_MHz": 0.186, "highest_NQR_line_MHz": 0.14}, "H5": {"Vzz_1e21_V_per_m2": 2.69, "asymmetry": 0.05, "isotope": "2H", "quadrupole_coupling_size_MHz": 0.186, "highest_NQR_line_MHz": 0.141}, "H6": {"Vzz_1e21_V_per_m2": 2.84, "asymmetry": 0.03, "isotope": "2H", "quadrupole_coupling_size_MHz": 0.197, "highest_NQR_line_MHz": 0.149}, "H7": {"Vzz_1e21_V_per_m2": 2.73, "asymmetry": 0.03, "isotope": "2H", "quadrupole_coupling_size_MHz": 0.188, "highest_NQR_line_MHz": 0.143}, "H8": {"Vzz_1e21_V_per_m2": 2.85, "asymmetry": 0.02, "isotope": "2H", "quadrupole_coupling_size_MHz": 0.197, "highest_NQR_line_MHz": 0.149}, "H9": {"Vzz_1e21_V_per_m2": 2.72, "asymmetry": 0.03, "isotope": "2H", "quadrupole_coupling_size_MHz": 0.188, "highest_NQR_line_MHz": 0.142}, "H10": {"Vzz_1e21_V_per_m2": 2.72, "asymmetry": 0.02, "isotope": "2H", "quadrupole_coupling_size_MHz": 0.188, "highest_NQR_line_MHz": 0.142}, "H11": {"Vzz_1e21_V_per_m2": 2.75, "asymmetry": 0.02, "isotope": "2H", "quadrupole_coupling_size_MHz": 0.19, "highest_NQR_line_MHz": 0.143}, "H12": {"Vzz_1e21_V_per_m2": 2.17, "asymmetry": 0.26, "isotope": "2H", "quadrupole_coupling_size_MHz": 0.15, "highest_NQR_line_MHz": 0.122}, "H13": {"Vzz_1e21_V_per_m2": 2.74, "asymmetry": 0.01, "isotope": "2H", "quadrupole_coupling_size_MHz": 0.189, "highest_NQR_line_MHz": 0.143}, "H14": {"Vzz_1e21_V_per_m2": 2.73, "asymmetry": 0.04, "isotope": "2H", "quadrupole_coupling_size_MHz": 0.189, "highest_NQR_line_MHz": 0.144}, "H15": {"Vzz_1e21_V_per_m2": 2.78, "asymmetry": 0.04, "isotope": "2H", "quadrupole_coupling_size_MHz": 0.192, "highest_NQR_line_MHz": 0.146}, "O": {"Vzz_1e21_V_per_m2": -13.0, "asymmetry": 0.6, "isotope": "17O", "quadrupole_coupling_size_MHz": 8.05, "highest_NQR_line_MHz": 2.28}, "N1": {"Vzz_1e21_V_per_m2": -8.06, "asymmetry": 0.21, "Vzz_axis": "towards a neighbouring C", "isotope": "14N", "quadrupole_coupling_size_MHz": 3.98, "highest_NQR_line_MHz": 3.2}, "N2": {"Vzz_1e21_V_per_m2": -7.94, "asymmetry": 0.32, "Vzz_axis": "at 58° to its shortest bond (to C)", "isotope": "14N", "quadrupole_coupling_size_MHz": 3.92, "highest_NQR_line_MHz": 3.26}, "N3": {"Vzz_1e21_V_per_m2": -4.65, "asymmetry": 0.76, "Vzz_axis": "at 87° to the line to its nearest atom, an H", "isotope": "14N", "quadrupole_coupling_size_MHz": 2.3, "highest_NQR_line_MHz": 2.16}, "S": {"Vzz_1e21_V_per_m2": -20.0, "asymmetry": 0.97, "isotope": "33S", "quadrupole_coupling_size_MHz": 33.6, "highest_NQR_line_MHz": 19.2}}}, "structure": {"cell": {"a": 4.525, "b": 9.555, "c": 13.462, "alpha": 88.03, "beta": 87.79, "gamma": 78.3}, "sites": [["C", "2i", 0.0417, 0.4227, 0.1335], ["C", "2i", 0.0816, 0.3459, 0.7781], ["C", "2i", 0.2088, 0.4532, 0.836], ["C", "2i", 0.25, 0.8049, 0.8627], ["C", "2i", 0.2674, 0.9576, 0.3147], ["C", "2i", 0.3354, 0.3561, 0.5261], ["C", "2i", 0.363, 0.3237, 0.4159], ["C", "2i", 0.4198, 0.8616, 0.7078], ["C", "2i", 0.4412, 0.0356, 0.2538], ["C", "2i", 0.4461, 0.8265, 0.6007], ["C", "2i", 0.4638, 0.0097, 0.1491], ["H", "2i", 0.042, 0.6027, 0.2859], ["H", "2i", 0.0721, 0.7054, 0.1758], ["H", "2i", 0.1426, 0.3628, 0.1984], ["H", "2i", 0.1388, 0.3302, 0.3856], ["H", "2i", 0.2208, 0.46, 0.0897], ["H", "2i", 0.2105, 0.4646, 0.5386], ["H", "2i", 0.2184, 0.2817, 0.5668], ["H", "2i", 0.263, 0.2623, 0.7498], ["H", "2i", 0.2195, 0.8312, 0.5734], ["H", "2i", 0.3228, 0.4008, 0.9017], ["H", "2i", 0.3782, 0.4951, 0.7904], ["H", "2i", 0.3586, 0.9153, 0.9823], ["H", "2i", 0.4677, 0.4019, 0.3738], ["H", "2i", 0.4557, 0.0945, 0.4424], ["H", "2i", 0.4418, 0.6549, 0.4425], ["O", "2i", 0.3455, 0.9229, 0.1067], ["N", "2i", 0.1191, 0.8962, 0.3645], ["N", "2i", 0.2649, 0.7822, 0.7669], ["N", "2i", 0.3709, 0.9056, 0.9049], ["S", "2i", 0.0732, 0.7037, 0.947]], "relaxed_in": "r²SCAN+rVV10", "starting_structure": "a measured one from the Crystallography Open Database"}, "ground_state": {"method": "r²SCAN+rVV10", "program": "dft", "energy_above_hull_meV_per_atom": 166, "magnetic_order": "none"}, "notes_on_the_results": {"notes": ["By Löwdin's projections, N1's p orbital along the axis of Vzz holds 1.49 electrons, and the two across it 1.11 each on average; N2's p orbital along the axis of Vzz holds 1.59 electrons, and the two across it 1.19 each on average; N3's p orbital along the axis of Vzz holds 1.50 electrons, and the two across it 1.26 each on average. These counts move charge from anions to cations, so they compare only between sites with like neighbours, and to about 0.03 electron. In our tests such counts followed large changes of a gradient, but not always those of about 10%.", "Where the asymmetry is near 1, Vzz's sign and axis say little.", "The remaining notes are on the crystal's structure and ground state.", "Its volume ends 5% smaller than in the measured structure from which it began. The calculation leaves out thermal and zero-point expansion."]}, "run_times": {"this_property": ["r²SCAN+rVV10 single point with electric field gradients (62 atoms, 80 k-points): 13 s on 16 vCPUs (AMD EPYC).", "r²SCAN+rVV10 single point (62 atoms, 80 k-points): 41 s on 16 vCPUs (AMD EPYC).", "Together these used 14 vCPU-minutes."]}}